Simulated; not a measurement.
{"formula": "TiCuZnGa", "space_group": "Pmmm", "property": "optical response and colour of a metal", "method": {"name": "r²SCAN", "program": "dft", "known_error": "In our tests on 21 metals, its reflectance near 633 nm missed the measured one by 4 percentage points in the median, but by 19 to 28 in copper, TiN and AuAl₂, and in an earlier test by 38 in VN."}, "notes": ["The spectrum is that of independent particles, without local fields or spin–orbit coupling. The free electrons' damping isn't calculated, but taken as 0.1 eV. The transitions between bands are smeared by 0.1 eV, and their lifetimes, which would smooth peaks and dips, are left out.", "A reflectance is a flat surface's at normal incidence, and the colour is that of its mirror reflection in daylight. They and ε are means over polarisations. The film is free-standing and has that mean ε, and the sunlight is AM1.5G. The sphere is far smaller than the wavelength, and a value for a range is a mean over photon energy. The dip is the lowest clear local minimum from 390 to 750 nm, and its place is only rough.", "r²SCAN puts the filled d bands of Cu too high, so any transitions from them begin too low, in a true metal by some tenths of an eV. These are the figures of the magnetic order that is given, and can change much with that order. The plasma energy and colour can be far off if the moments are false.", "The lowest plasmon is taken as the first energy at which ε₁ rises through zero with an ε₂ under 2, or under 5 if that zero is sharp. The strongest peak of energy loss can lie far higher. Over 8 eV ε₁ often grazes zero, so the plasmon can be many eV wide, and another zero could have counted. Its energy hasn't been tested against measurement."], "caution": "The crystal's structure or ground state is in some doubt; see the notes after the results.", "structure": {"cell": {"a": 3.784, "b": 3.79, "c": 3.946}, "sites": [["Ti", "1a", 0, 0, 0], ["Cu", "1g", 0, 0.5, 0.5], ["Zn", "1d", 0.5, 0, 0.5], ["Ga", "1f", 0.5, 0.5, 0]], "relaxed_in": "r²SCAN", "starting_structure": "a calculated one from the Alexandria database"}, "values": {"unscreened_plasma_energy_of_free_electrons_eV": 3.53, "least_unscreened_plasma_energy_over_polarisations_eV": 3.36, "polarisation_of_plasmon_and_onset": "none, as they are those of the mean ε", "lowest_plasmon_eV": 14.78, "interband_onset_eV": null, "reflectance_percent": {"450 nm": 39, "550 nm": 41, "633 nm": 43, "650 nm": 44}, "permittivity_at_633_nm": {"ε1": 1.5, "ε2": 12}, "dip_in_reflectance": {"wavelength_nm": 390, "reflectance_percent": 39}, "interband_ε2": {"0.5 eV": 92, "0.75 eV": 44, "1 eV": 29, "1.25 eV": 20, "1.5 eV": 16, "2 eV": 12, "3 eV": 12, "5 eV": 13}, "colour_CIELAB": {"L*": 70, "a*": 1, "b*": 3, "C*": 3}, "sunlight_absorbed_by_an_opaque_piece_percent": 46, "daylight_through_a_10_nm_film_percent": 36, "width_of_hyperbolic_range_eV": 0.0, "absorption_of_a_small_sphere_in_water_um2_per_um3": {"400 to 700 nm": 16, "700 to 1350 nm": 7.7}, "mean_interband_ε2_from_800_to_2500_nm": 34}, "ground_state": {"method": "r²SCAN", "program": "dft", "energy_above_hull_meV_per_atom": 56, "magnetic_order": "antiferromagnetic", "kind_of_order_is_decided_in_this_method": false}, "notes_on_the_results": {"notes": ["The free electrons' plasma energy is 3.53 eV (3.6 along a, 3.4 along b and 3.6 along c). The mean ε₁ first rises through zero at 1.83 eV, but with an ε₂ of 12 that is too damped to count as a plasmon. The lowest zero that is sharp, or has little loss, is the plasmon at 14.78 eV.", "Up to 8 eV, the mean ε₂ of the transitions between bands has a local peak of 17 at 4.1 eV. It is already over 1 at 0.3 eV, the lowest energy that is looked at, so no onset is given. A clear window, in which it stays under 1 just above the plasmon, is looked for only where the plasmon lies under 5 eV.", "At 633 nm, depending on the polarisation, it reflects 43% along a, 45% along b and 42% along c, a contrast of 3 points.", "The absorption of a small sphere of it in water has no strong, clear peak between 0.5 and 5 eV, but rises to 42 μm² per μm³ by 5 eV. The sphere's plasmon needs ε₁ near −3.5 and a small ε₂.", "From 4.08 eV to 4.66 eV, ε₁ is negative for one polarisation and positive for another, and that is the widest of several such stretches. But to count as hyperbolic it has to be larger in size than ε₂ in both, and no such range is 0.05 eV wide. Within that stretch it comes nearest at 4.28 eV, where ε is −2.7 + 17i along a, 1.3 + 15i along b and 4.3 + 18i along c.", "The remaining notes are on the crystal's structure and ground state.", "The magnetic order is undecided, since the lowest states are too close to rank with confidence. Only some starts reach its moments, and DFT often gives such a metal moments that the real one lacks, so this one's may not be real."]}, "run_times": {"this_property": ["r²SCAN single point with independent-particle optics (8 atoms, 2,025 k-points, 104 bands, k·p interpolation between the k-points, spin-polarised): 2.0 min on 16 vCPUs (AMD EPYC)."]}}